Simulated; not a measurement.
{"formula": "CaZrRh2", "space_group": "P4/mmm", "property": "Bader charges", "method": {"name": "r²SCAN, with Bader's analysis of the density", "program": "our DFT code", "known_error": "In our tests on over 100 crystals, our DFT code's and VASP's mean charges of an element differed by 0.01 e in the median, and by about 0.3 e at most, in perchlorates, where our DFT code's match a calculation with all the electrons."}, "notes": ["A Bader charge is not an oxidation state: in a salt it's usually smaller, and in an alloy it also counts how the atoms share the space.", "Our own script averages the atoms' charges, and gives any maximum of the density on a bond between two like atoms of a non-metal or metalloid to those atoms.", "Electrons between the atoms, as in an electride, count as an atom's unless the density has a maximum there."], "values": {"mean_charges_e": {"Ca": 1.29, "Zr": 1.65, "Rh": -1.47}, "mean_basin_volumes_Å3": {"Ca": 13.2, "Zr": 13.0, "Rh": 24.6}}, "structure": {"cell": {"a": 3.283, "c": 6.999}, "sites": [["Ca", "1a", 0, 0, 0], ["Zr", "1b", 0, 0, 0.5], ["Rh", "2h", 0.5, 0.5, 0.2852]], "relaxed_in": "r²SCAN", "starting_structure": "a calculated one from the Alexandria database"}, "ground_state": {"method": "r²SCAN", "program": "our DFT code", "energy_above_hull_meV_per_atom": 0, "magnetic_order": "none"}, "run_times": {"this_property": ["Our DFT code, r²SCAN single point with Bader charges (4 atoms, 2,800 k-points): 14 s on 4 vCPUs (AMD EPYC)."]}}